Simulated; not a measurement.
{"formula": "Cs2NbI5Br", "space_group": "I4mm", "property": "altermagnetism and spin splitting", "method": {"name": "r²SCAN+rVV10", "program": "dft", "known_error": "Its classing of a given order agreed with a second analysis for all 137 antiferromagnets in our tests, so it is as sure as the calculated order and structure."}, "notes": ["In the calculated order, spins are opposed in half of the Nb–Nb pairs at 7.96 Å and in all at 8.29 Å. The real crystal's pattern can be another.", "The values leave out spin–orbit coupling.", "The remaining notes are on the crystal's structure and ground state.", "Without a U, the gap in r²SCAN+rVV10 of a compound with moments on an open d shell can be several times too narrow.", "r²SCAN+rVV10 can choose the wrong magnetic order, or give one to a crystal that really has none."], "structure": {"cell": {"a": 8.286, "c": 10.782}, "sites": [["Cs", "4b", 0, 0.5, 0], ["Nb", "2a", 0, 0, 0.2457], ["I", "2a", 0, 0, 0.503], ["I", "8c", 0.2419, 0.2419, 0.2501], ["Br", "2a", 0, 0, 0.0112]], "relaxed_in": "r²SCAN+rVV10", "starting_structure": "a calculated one from the Alexandria database"}, "values": {"is_altermagnet": false, "largest_spin_moment_within_a_sphere_μB": 0.68}, "ground_state": {"method": "r²SCAN+rVV10", "program": "dft", "energy_above_hull_meV_per_atom": 0, "magnetic_order": "antiferromagnetic"}, "notes_on_the_results": {"notes": ["It isn't an altermagnet, since a translation takes one spin's atoms to the other's, which makes the two spins' bands the same at every k-point. None of the orders that were searched is one."]}}